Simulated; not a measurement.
{"formula": "SrMnAgP", "space_group": "P4/nmm", "property": "magnetic ground state among collinear orders", "method": {"name": "r²SCAN", "program": "dft", "known_error": "On metals of V to Ni other than oxides and halides in our tests, it told rightly whether a magnet has a net moment or is an antiferromagnet in 82 of 96, made strong magnets' net moments 14% too large on average, and gave moments to 13 of 22 that have no magnetic order. Its competing phases and elements may have used any of our builds. Put on one zero, their energies agreed within 0.13 meV per atom in nine of ten, but about one magnetic run in fifty ended in another state."}, "notes": ["The moments are spins alone, and a site's is that within a sphere whose radius is about 0.4 of its atom's shortest bond.", "Plain r²SCAN's moments in the antiferromagnetic metals that we tested were about right where the measured ones are large, but 1 to 2 μB too high where those are about 2 μB or less. Plain r²SCAN also gives moments, small or large, to many metals that have no magnetic order."], "caution": "Some of these results are doubtful; see the notes after them.", "values": {"magnetic_order": "antiferromagnetic", "kind_of_order_is_decided_in_this_method": true, "net_moment_μB_per_formula_unit": 0.0, "site_moments_μB": {"Mn": [3.56, -3.56]}, "list_of_orders": [{"order": "spins opposed in all of the Mn–Mn pairs at 2.79 Å and all at 11.37 Å", "energy_meV_per_magnetic_atom": -382}, {"order": "the ground state's order (spins opposed in all of the Mn–Mn pairs at 2.79 Å and none at 11.37 Å)", "energy_meV_per_magnetic_atom": -379}, {"order": "spins opposed in half of the Mn–Mn pairs at 2.79 Å and all at 11.37 Å", "energy_meV_per_magnetic_atom": -290}, {"order": "spins opposed in half of the Mn–Mn pairs at 2.79 Å and none at 11.37 Å", "energy_meV_per_magnetic_atom": -244}, {"order": "parallel spins", "energy_meV_per_magnetic_atom": 0}]}, "structure": {"origin_choice": 2, "cell": {"a": 3.939, "c": 11.375}, "sites": [["Sr", "2c", 0.25, 0.25, 0.2609], ["Mn", "2a", 0.75, 0.25, 0], ["Ag", "2b", 0.75, 0.25, 0.5], ["P", "2c", 0.25, 0.25, 0.8747]], "relaxed_in": "r²SCAN", "starting_structure": "a calculated one from the Alexandria database"}, "ground_state": {"method": "r²SCAN", "program": "dft", "energy_above_hull_meV_per_atom": 67}, "notes_on_the_results": {"notes": ["By their coarse meshes of k-points, the list's energies can be several meV off.", "Spins are opposed in all of the Mn–Mn pairs at 2.79 Å and in none at 3.94 Å. The spins form alternating (100) layers, 2.0 Å apart.", "This is the lowest state found from 24 collinear starts. The list's distances and energies, per Mn, are from rougher runs with fewer k-points, on one structure close to the final one. With the two compared states relaxed and with the full k-points, this state lies 357 meV per Mn below parallel spins. The order that is lowest in the list ends 1.3 meV per Mn above this one. The list leaves out further states, from +3.9 up."]}}